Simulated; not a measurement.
{"formula": "Np3PN6", "space_group": "Cmc2_1", "property": "effective masses", "method": {"name": "r²SCAN without spin–orbit coupling or phonons, as the bare bands' conductivity masses, averaged over each edge's carriers at 300 K", "program": "The DFT code and BoltzTraP2 26.3.1"}, "notes": ["A carrier's mass is the harmonic mean over directions.", "The distance to the next band is the least at one k-point, among the states within 0.1 eV of the edge.", "The masses are averaged over magnetic domains.", "A density-of-states mass is that of one band with both spins which would hold as many carriers.", "The moments are held in their order, which a real crystal may have lost at 300 K. Another order, even of nearly the same energy, can halve or double a heavy mass.", "In reality an actinide's 5f bands are much changed by spin–orbit coupling and by correlation, which are left out, so the figures for any edge that is made of them are only a rough guide.", "Coordinates of k are in the reciprocal axes of the conventional cell.", "The remaining notes are on the crystal's structure and ground state.", "A partly filled 5f shell has several states in r²SCAN, and a calculation can end in one that is up to 0.1 eV per atom above the lowest, with another gap and another ranking of the magnetic orders.", "The ground state's moments on neptunium are the spins alone, without the orbital moments that spin–orbit coupling brings. The real moments on neptunium, and their order, may be quite different, or they may vanish.", "r²SCAN puts the filled 5f levels of neptunium too high and the empty ones too low, so the real gap may be much wider than r²SCAN's.", "r²SCAN can choose the wrong magnetic order, or give one to a crystal that really has none."], "caution": "Some of these results are doubtful; see the notes after them.", "structure": {"cell": {"a": 8.908, "b": 11.304, "c": 5.305}, "sites": [["Np", "4a", 0, 0.1071, 0], ["Np", "8b", 0.1951, 0.3923, 0.0212], ["P", "4a", 0, 0.3084, 0.5769], ["N", "4a", 0, 0.2941, 0.267], ["N", "4a", 0, 0.444, 0.6906], ["N", "8b", 0.1453, 0.2428, 0.7163], ["N", "8b", 0.1595, 0.0115, 0.2686]], "relaxed_in": "r²SCAN", "starting_structure": "a calculated one from the Open Quantum Materials Database"}, "values": {"electron_mass_mₑ": 2.3, "electron_masses_by_direction_mₑ": {"along b": 1.6, "along a": 2.0, "along c": 6.2}, "electron_density_of_states_mass_mₑ": 2.5, "effective_density_of_conduction_states_at_300_K_per_cm3": 9.8e+19, "conduction_bottom_at": "near k = (0.14, 1, 0)", "distance_to_the_next_conduction_band_of_its_spin_eV": 0.0, "distance_to_the_conduction_bottom_of_the_other_spin_eV": 1.15, "hole_mass_mₑ": 6.1, "hole_masses_by_direction_mₑ": {"along b": 5.7, "along c": 5.8, "along a": 7.0}, "hole_density_of_states_mass_mₑ": 3.9, "effective_density_of_valence_states_at_300_K_per_cm3": 1.9e+20, "valence_top_at": "Γ", "distance_to_the_next_valence_band_of_its_spin_eV": 0.03, "distance_to_the_valence_top_of_the_other_spin_eV": 1.05}, "ground_state": {"method": "r²SCAN", "program": "dft", "energy_above_hull_meV_per_atom": 30, "magnetic_order": "ferromagnetic"}, "notes_on_the_results": {"notes": ["HSE06 puts the conduction bottom at zone-boundary point k = (0, 1, 0), so the electrons' masses may differ from these.", "HSE06 puts the valence top near k = (0.15, 0.18, 0), so the holes' masses may differ from these.", "The gap of these bands, 0.14 eV, is well under HSE06's, 1.32, so their edges may be other states than the real ones, or have other shapes.", "The remaining notes are on the crystal's structure and ground state.", "A distortion to a lower symmetry strains the crystal by up to 0.6% and shifts atoms by up to 0.09 Å, which is averaged out in the structure that is given."], "on_the_method": {"known_error": "We have no test on magnets or on bands as narrow as its holes', whose masses depend strongly on the functional, and whose real carriers often hop as small polarons."}}, "run_times": {"this_property": ["r²SCAN single point with band energies, 7 runs (20 atoms, 150 k-points, spin-polarised): from 3.4 min (bands at 62 k-points) to 13 min (bands at 261 k-points) on 16 vCPUs, summing to 58 min.", "BoltzTraP2, band interpolation and Boltzmann transport (20 atoms, 12 bands, 643 irreducible k-points): 31 s on 4 vCPUs (AMD EPYC).", "Together these used 16 vCPU-hours."]}}